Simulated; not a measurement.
{"formula": "ScNi5As", "space_group": "P4/mmm", "property": "plasma frequency and Fermi velocity", "method": {"name": "r²SCAN", "program": "The DFT code and BoltzTraP2 26.3.1", "known_error": "In our tests on 28 metals, its plasma frequencies missed the measured ones by 13% in the median and were mostly too high, most of all in the magnets Fe and FeSn, at 1.7 and 2.6 times the measured."}, "notes": ["BoltzTraP2 interpolated the bands from 528 irreducible k-points. The sums over the Fermi surface are at 300 K, without spin–orbit coupling. The plasma frequency is Drude's, unscreened. All electrons are taken to have one mean free path λ, which isn't calculated. Correlations that make electrons heavier are left out."], "values": {"plasma_frequency_eV": 2.65, "rms_fermi_velocity_1e5_m_per_s": 3.66, "resistivity_times_mean_free_path_1e-16_ohm_m2": 31.1, "lowest_plasma_frequency_eV": 2.47, "highest_plasma_frequency_eV": 2.98, "resistivity_times_mean_free_path_along_best_axis_1e-16_ohm_m2": 25.6, "resistivity_times_mean_free_path_along_worst_axis_1e-16_ohm_m2": 34.8}, "structure": {"cell": {"a": 3.698, "c": 6.509}, "sites": [["Sc", "1a", 0, 0, 0], ["Ni", "1c", 0.5, 0.5, 0], ["Ni", "4i", 0, 0.5, 0.284], ["As", "1d", 0.5, 0.5, 0.5]], "relaxed_in": "r²SCAN", "starting_structure": "a calculated one from the Alexandria database"}, "ground_state": {"method": "r²SCAN", "program": "dft", "energy_above_hull_meV_per_atom": 135, "magnetic_order": "none"}, "notes_on_the_results": {"notes": ["The plasma frequency is 2.47 eV in the ab plane and 2.98 along c, with a root mean square of 2.65. On their own k-mesh, these sums have 0.25 states per eV and atom at the Fermi level.", "The resistivity times λ is 34.8 × 10⁻¹⁶ Ω m² in the ab plane and 25.6 along c, with a harmonic mean of 31.1."]}, "run_times": {"this_property": ["r²SCAN single point with band energies, 4 runs (7 atoms, 486 k-points): from 16 s (bands at 90 k-points) to 38 s (bands at 320 k-points) on 4 vCPUs, summing to 90 s.", "r²SCAN single point with band energies (7 atoms, 486 k-points, bands at 528 k-points): 16 s on 16 vCPUs (Intel Xeon).", "BoltzTraP2, band interpolation and Boltzmann transport, 3 runs (7 atoms, 5 bands): from 3 s (90 irreducible k-points) to 8 s (528 irreducible k-points) on 4 vCPUs (AMD EPYC), summing to 14 s.", "Together these used 11 vCPU-minutes."]}}